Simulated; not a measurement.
{"formula": "Gd3Co2Ge4", "space_group": "C2/m", "property": "surface energy and work function", "of": {"face": "(0 1 0)", "termination": "Gd3Co2Ge4, with Gd3Co2Ge4 at 2.09 Å beneath it as cut"}, "method": {"name": "r²SCAN on a slab", "program": "dft", "known_error": "In our r²SCAN tests on four faces of Fe and Ni, work functions were 0.25 to 1.0 eV too low, and Fe's mean surface energy matched measurement; other magnets' are untested."}, "notes": ["The slab was started in the crystal's magnetic order, and no other was tried at the face.", "The surface stress is rough: in our test on one face of a metal, it went from 0.8 to 1.9 N/m with the mesh and the thickness.", "The moments are sizes, for each element's outermost atoms, however deep those lie. Each is within a sphere whose radius is about 0.4 of its atom's shortest bond, so a change in that bond at the face changes the value by that alone.", "The cut breaks 19.3 Gd–Ge (2.99 to 3.12 Å), 4.8 Co–Ge (2.35 to 2.36 Å), 4.8 Gd–Co (3.02 to 3.03 Å), 4.8 Gd–Gd (3.79 to 3.80 Å) and 2.4 Ge–Ge (2.70 to 2.74 Å) bonds per nm², for the two new faces together.", "The slab is bare and stoichiometric. A learned potential (PET-OMat, with Tb for Gd) chose its cut and starting positions, from which r²SCAN relaxed it. A reconstruction may have been missed, and no other thickness was tried.", "The remaining notes are on the crystal's structure and ground state.", "r²SCAN puts the magnetic metals Cr, Fe and Co too low in energy beside many of their compounds, so one that has been made can seem unstable, most of all where that element is among its competing phases.", "A non-collinear magnetic order, of which none was calculated, may be lower.", "r²SCAN can give a metal moments that are too large, or that the real one lacks, and can choose the wrong order."], "caution": "The crystal's structure or ground state is in some doubt; see the notes after the results.", "structure": {"cell": {"a": 10.719, "b": 4.186, "c": 8.094, "beta": 107.59}, "sites": [["Gd", "2a", 0, 0, 0], ["Gd", "4i", 0.3759, 0, 0.3085], ["Co", "4i", 0.3104, 0, 0.6337], ["Ge", "4i", 0.1002, 0, 0.4007], ["Ge", "4i", 0.289, 0, 0.9201]], "relaxed_in": "r²SCAN", "starting_structure": "a calculated one from the Materials Project", "slab": {"atoms": 90, "thickness_A": 10.5, "surface_cell": {"a": 8.09, "b": 20.5, "gamma": 85.5}}}, "values": {"surface_energy_J_per_m2": 1.45, "work_function_eV": 3.82, "tensile_surface_stress_averaged_over_directions_N_per_m": 1.2, "outer_atoms_move_out_from_slab_middle_A": {"Co": -0.14, "Gd": -0.04, "Ge": 0.05}, "moment_within_spheres_of_topmost_atoms_μB": {"Co": 1.73, "Gd": 7.1}, "their_moment_within_spheres_in_the_crystal_μB": {"Co": 1.24, "Gd": 7.11}}, "ground_state": {"method": "r²SCAN", "program": "dft", "energy_above_hull_meV_per_atom": 21, "magnetic_order": "antiferromagnetic"}, "notes_on_the_results": {"notes": ["The remaining notes are on the crystal's structure and ground state.", "In its magnetic order, a distortion shifts atoms by up to 0.01 Å, which is averaged out in the structure that is given."]}, "run_times": {"this_property": ["The learned potential PET-OMat, first guess at the structure, which DFT may not use (18 atoms): 8 s on 4 vCPUs (AMD EPYC).", "The learned potential PET-OMat, screening and relaxations of candidate slabs, 3 runs (at most 96 atoms): from 36 s (1 face) to 4.0 min (16 faces) on 16 vCPUs, summing to 5.3 min.", "r²SCAN relaxation in a fixed cell, 4 runs (spin-polarised, cell with vacuum): from 3.9 min (36 atoms, 35 k-points, 5 steps) to 17 min (54 atoms, 25 k-points, 5 steps) on 16 vCPUs (Intel Xeon), summing to 44 min.", "r²SCAN relaxation in a fixed cell (72 atoms, 21 k-points, spin-polarised, cell with vacuum, 6 steps): 12 min on 32 vCPUs (Intel Xeon).", "r²SCAN single point, 8 runs (spin-polarised): from 73 s (18 atoms, 637 k-points) to 22 min (54 atoms, 49 k-points, cell with vacuum) on 16 vCPUs, summing to 68 min.", "r²SCAN single point (72 atoms, 40 k-points, spin-polarised, cell with vacuum): 14 min on 32 vCPUs (Intel Xeon).", "Together these used 45 vCPU-hours.", "These runs were for 5 cuts of its faces together."]}}